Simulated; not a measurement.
{"property": "XPS core-level shifts at a defect", "host": "litharge-type SnO", "formula": "SnO", "space_group": "P4/nmm", "defect": "a vacancy of O next to a vacancy of O", "symbol": "v_O–v_O(0)", "charge": 0, "series": ["Core-level shifts of the host's atoms around native defects in litharge-type SnO"], "method": "Every value is calculated by DFT, and not measured, in the plane-wave PAW program VASP 6.6.1. The cell has 120 sites, on a lattice from r²SCAN in our DFT code, with one mean-value k-point, a cutoff of 410 eV and the PAW files O and Sn_d. The start is the lowest state of this charge in an earlier search of many sites, shapes and spins, in r²SCAN and HSE06. Its relaxation is in the meta-GGA r²SCAN, as a closed shell. That state's bonds, charges and core levels are used to choose at most three atoms, within 5.5 Å of the defect. On that structure, r²SCAN, the screened hybrid HSE06 and the GGA PBEsol give each one's binding energy as the difference of two total energies (ΔSCF), without and with a whole core hole. Its electron leaves the cell, the valence electrons relax, and the atoms and the other core electrons are held. The hole has no spin, and there is no spin–orbit coupling. Such an energy holds a constant of the PAW file, so only its shift is given, from a reference in the same supercell. Our own code aligns each cell with the perfect one by its far atoms' core levels, and takes out the potential of a charged defect's images, as Kumagai and Oba's point charges (Phys. Rev. B 89, 195205) in the crystal's calculated static permittivity. Bader charges are from critic2, with the smooth valence density summed in the whole density's basins, so they can differ from all-electron ones. The warm-ups start from neutral atoms' density, which in a charged cell draws a harmless warning from VASP's mixer (BRMIX).", "definitions": "A positive shift is to a higher binding energy. It's that between two peaks of one sample, with one Fermi level, in the limit of few defects. A defect that moves the Fermi level also moves all the peaks together, which isn't counted. A charged defect's own potential is counted, with no screening by free carriers or by a nearby defect of the other sign. The initial-state part is from the Kohn–Sham core level in the ground state, and the screening part is the rest, which is negative where the electrons screen the hole better than at the reference. The final state is the one that an SCF with a closed shell reached, and there are no satellites, widths or intensities. Few atoms lie beside a dilute defect, so a shift doesn't show that its peak could be seen. A small v is a vacancy.", "lab_check": "This method missed its lab check, whose mark was a mean miss of 25%. On 36 shifts of a host's atom with one or two known bonds changed, r²SCAN's mean miss was 0.63 eV, or 56% of the measured shifts' mean size (59% in HSE06 and 52% in PBEsol). Of the 34 that were measured at 0.3 eV or more, it gave 33 the right sign and 1 almost no shift, but it gave the smaller shift of Si–H in silicon the wrong sign. All are lines of O, C, Si, Ge or As, so no metal's line was checked, and none was measured at a lone defect in a bulk crystal. They are of the same bond at a surface, at an interface or in a film, where its strain, screening and charge differ. Our shift was too large in 13 of the 14 where our defect was charged (mostly O–H), and too small in 15 of the 22 where it was neutral. On 6 shifts between two forms of a guest, mostly in heavily doped or implanted samples, r²SCAN's mean miss was 2.55 eV (89%), with every sign right. Most of that miss is from two shifts in SiO₂ between forms of opposite charge, which it made about 2.5 times too large.", "known_error": "In our tests in r²SCAN, a cell about twice as large moved 35 shifts at 16 charged defects by a mean 0.02 eV (1.5% of their mean size) and at most 0.08, and 12 shifts at 6 neutral ones by a mean 0.04 eV (6%) and at most 0.15, at a deep defect in silicon. A cutoff of 600 eV with harder PAW files for the light elements moved 20 shifts by a mean 0.01 eV (0.7%). Like atoms' core levels in the perfect cells differ by up to 0.04 eV, and mostly by under 0.01, so a shift of under 0.1 eV means little. Searching 61 defects again, with three times the random moves, found a lower state at 7 of their 183 stable charges (4%).", "notes": ["Any electrons in the empty site are counted in its neighbours' Bader charges, and can be shared out unevenly among like atoms, so only their sum is reliable."], "lines": [{"line": "Sn 3d", "atom": "Sn1", "which": "the Sn whose bonds the defect changes most, or one of several such, which is on or near a site of its own, 2.1 Å from the nearest part of the defect", "neighbours_in_r²SCAN": "2 O at 2.30 to 2.33 Å", "Bader_charge_in_r²SCAN_e": 0.48, "against": "the line of Sn in the perfect crystal", "note": "With the hole the far atoms feel only part of the charge that they do of a hole in the perfect crystal (62% in r²SCAN and 58% in PBEsol). So some charge may have fallen towards that hole, or another final state may lie close by, and this shift is less sure.", "shift_eV": {"r²SCAN": -0.89, "HSE06": -0.91, "PBEsol": -0.76}, "agreement_between_methods": "The three methods agree on the sign. They span 0.15 eV, or 18% of their mean size.", "parts_in_r²SCAN_eV": {"initial_state": -0.2, "screening": -0.69}, "alignment_and_images_included_in_r²SCAN_eV": -0.06, "reference_sites_in_r²SCAN": [{"neighbours": "4 O at 2.23 Å", "Bader_charge_e": 1.32}]}, {"line": "O 1s", "atom": "O10", "which": "of the O at and around the defect, the one with the largest initial-state shift, which is on or near a site of its own, 2.6 Å from the nearest part of the defect", "neighbours_in_r²SCAN": "4 Sn at 2.21 to 2.26 Å", "Bader_charge_in_r²SCAN_e": -1.32, "against": "the line of O in the perfect crystal", "shift_eV": {"r²SCAN": -0.04, "HSE06": -0.04, "PBEsol": -0.01}, "agreement_between_methods": "The three methods agree that it's within 0.1 eV of zero. They span 0.03 eV.", "parts_in_r²SCAN_eV": {"initial_state": 0.14, "screening": -0.18}, "alignment_and_images_included_in_r²SCAN_eV": -0.06, "reference_sites_in_r²SCAN": [{"neighbours": "4 Sn at 2.23 Å", "Bader_charge_e": -1.32}]}], "structure_in_r²SCAN": {"shape": "A 4-fold site of O is empty. A 4-fold site of O is empty. The two empty sites are 2.69 Å apart.", "largest_force_eV_per_Å": 0.02, "triplet_above_the_closed_shell_at_this_structure_and_k_point_eV": 0.91, "nearest_and_most_shifted_atoms": {"columns": "atom, x, y and z (Å from the defect's middle), Bader charge (e), and initial-state shift (eV; O 1s and Sn 3d) from its own site in the perfect crystal, or for one of the defect's own atoms from its reference", "rows": ["Sn1 -0.779 -0.798 1.091 +0.48 -0.20", "Sn2 0.781 0.791 -1.094 +0.48 -0.20", "Sn3 -2.856 0.947 -1.178 +1.09 +0.09", "Sn4 2.857 -0.951 1.177 +1.09 +0.09", "Sn5 -0.950 2.866 1.171 +1.08 +0.09", "Sn6 0.956 -2.869 -1.171 +1.07 +0.09", "O7 2.807 0.906 -0.010 -1.31 +0.05", "O8 -2.809 -0.911 0.009 -1.31 +0.05", "O9 -2.820 2.820 -0.010 -1.32 +0.14", "O10 2.825 -2.824 0.009 -1.32 +0.14", "O11 0.907 2.848 -0.007 -1.31 +0.04", "O12 -0.907 -2.853 0.003 -1.31 +0.04", "O13 -4.751 0.953 -0.061 -1.31 +0.06", "O14 4.753 -0.953 0.063 -1.31 +0.06", "O15 -0.979 4.776 0.051 -1.31 +0.07", "O16 0.983 -4.777 -0.049 -1.31 +0.07"]}, "primitive_cell_Å": ["3.8079 0.0000 0.0000", "0.0000 3.8079 0.0000", "0.0000 0.0000 4.9387"], "supercell_matrix": [[-1, -2, 2], [2, 1, 2], [-2, 3, 0]], "nearest_image_Å": 13}, "run_times": ["r²SCAN relaxation in VASP, with core levels and a triplet's single point (118 atoms): 1,171 s on 16 vCPUs (AMD EPYC).", "r²SCAN relaxation of the perfect cell in VASP, with core levels (120 atoms): 358 s on 16 vCPUs (Intel Xeon).", "r²SCAN single point in VASP, and its Bader charges in critic2, 2 runs (118 to 120 atoms): 309 to 432 s each on 16 vCPUs (AMD EPYC).", "r²SCAN single points without a core hole and with each, in VASP, from a semilocal warm-up, 3 runs (118 to 120 atoms): 776 to 1,772 s each on 16 vCPUs (AMD EPYC, Intel Xeon).", "HSE06 single point without a core hole, in VASP, from a semilocal warm-up, 2 runs (118 to 120 atoms): 1,122 to 1,801 s each on 16 vCPUs (AMD EPYC, Intel Xeon).", "HSE06 single point with a core hole, in VASP, from a semilocal warm-up, 4 runs (118 to 120 atoms): 1,395 to 2,310 s each on 16 vCPUs (AMD EPYC, Intel Xeon).", "PBEsol single points without a core hole and with each, in VASP, from a semilocal warm-up, 3 runs (118 to 120 atoms): 269 to 456 s each on 16 vCPUs (AMD EPYC, Intel Xeon).", "PBEsol single point without a core hole, in VASP, from a semilocal warm-up (120 atoms): 191 s on 16 vCPUs (AMD EPYC)."]}